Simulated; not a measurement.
{"material": "amorphous Ta₇₅Hf₇Te₁₈ oxide", "family": "optical oxide films and glasses", "design": {"base": "Ta", "second": "Hf", "second_percent": 7, "third": "Te", "third_percent": 18, "fourth": null, "fourth_percent": 0}, "nominal_atomic_percent": {"Hf": 2.07, "O": 70.37, "Ta": 22.22, "Te": 5.33}, "method": "One cell of this glass, which learned potentials quenched from the melt and DFT then relaxed. One cell's values scatter about the glass's. Springs kept the hot anions from pairing. So fast a quench leaves more disorder than a real glass has, and the composition may really crystallise or unmix. VASP then calculated the cells in r²SCAN+rVV10 at one k-point, without spin. A cell counts as relaxed if no force is over 0.15 eV/Å. A learned potential proposes how the ions follow a strain or a field, and directions in which it slides are pinned. That can leave one cell's modulus a fifth too high. The moduli are Voigt's averages, an upper bound. Neighbours are counted within 1.32 times the cation's usual distance to its three nearest anions, and their means are over the cations. The mean bond length averages each kind of bond's median. The formation energy is from the elements' crystals and molecules, whose runs had their own cutoff and k-meshes, with no correction. The electrons' responses are plain r²SCAN's. The spectrum is of independent electrons on a finer mesh, with the empty bands raised by HSE06's shift. Tauc's line is fitted where α is 30,000 to 200,000 per cm, and no gap is given where it ends well below the cells' lowest transitions. The index is at 633 nm, from ε∞ in a finite field, with that spectrum's dispersion.", "check_against_measurements": {"summary": "Against measurements on dense films and bulk glasses of oxides and oxynitrides, this method's mean error, and its root-mean-square error in a change, were: density 1% low and 5% (45 cases); Young's modulus 18% low and 21% (29 cases); index 1% high and 3% (34 cases); dielectric constant κ 3% low and 37% (76 cases); Tauc gap 13% low and 23% (31 cases, and 1 with no value). Over amorphous materials of all sorts, they were 1% high and 2% for 50 bond lengths, and 1% high and 13% for 53 coordination numbers. No formation energy or thermal conductivity was compared.", "properties": {"density": {"bar": "met", "least_change_taken_as_resolved": "12%"}, "Young's modulus": {"bar": "missed, with an error in a change of 21% (23% among films), against a bar of 11% and 64% for predicting no change", "least_change_taken_as_resolved": "26%"}, "refractive index": {"bar": "missed, with an error in a change of 4.1% among films, against a bar of 3.5% and 19% for predicting no change", "least_change_taken_as_resolved": "7%"}, "dielectric constant κ": {"bar": "missed, with an error in a change of 37% (45% among films), against a bar of 15% and 90% for predicting no change", "least_change_taken_as_resolved": "57%"}, "Tauc gap": {"bar": "missed, with an error in a change of 23%, against a bar of 9% and 39% for predicting no change", "least_change_taken_as_resolved": "26%"}, "mean bond length": {"bar": "missed, with an error in a change of 2.7% among films, against a bar of 2% and 22% for predicting no change", "least_change_taken_as_resolved": "4%"}, "mean coordination number": {"bar": "missed, with an error in a change of 13% (15% among films), against a bar of 10% and 69% for predicting no change", "least_change_taken_as_resolved": "17%"}}}, "atoms_in_the_cell": {"Hf": 2, "O": 69, "Ta": 22, "Te": 5}, "density_g_per_cm3": 7.128, "youngs_modulus_gpa": 85.93, "mean_coordination": 5.241, "mean_bond_length_angstrom": 1.96, "formation_energy_ev_per_atom": -2.767, "static_dielectric_constant": 15.705, "refractive_index": 2.081, "tauc_gap_ev": 4.562, "bulk_modulus_gpa": 50.002, "shear_modulus_gpa": 35.404, "electronic_dielectric_constant": 4.149, "hse06_gap_between_levels_at_gamma_ev": 4.639, "failures": [], "structure_from_the_learned_potential": {"cubic_cell_side_angstrom": 11.346, "positions_angstrom": {"Hf": [[8.184, 8.838, 3.111], [4.714, 10.899, 7.355]], "O": [[5.491, 8.711, 7.497], [2.494, 7.873, 7.148], [1.458, 5.872, 10.251], [9.299, 3.49, 3.939], [4.243, 5.493, 9.874], [4.588, 6.101, 1.366], [11.179, 8.051, 6.62], [10.035, 4.507, 6.328], [4.971, 8.344, 10.95], [7.86, 9.881, 1.302], [3.917, 1.094, 8.419], [6.619, 7.846, 2.155], [2.84, 3.756, 7.916], [10.397, 6.053, 8.59], [8.287, 9.164, 5.055], [0.665, 6.476, 3.355], [6.457, 1.623, 3.044], [3.453, 6.014, 3.871], [9.257, 0.21, 10.192], [9.562, 0.243, 7.67], [5.88, 3.401, 8.133], [2.854, 10.911, 11.33], [10.209, 9.037, 2.848], [9.332, 3.032, 10.973], [3.623, 9.827, 8.748], [2.076, 5.161, 1.634], [4.662, 1.245, 5.907], [6.806, 10.556, 3.417], [3.069, 3.18, 3.903], [10.377, 1.854, 5.485], [1.494, 8.7, 4.278], [7.459, 9.433, 10.118], [0.965, 0.481, 8.494], [7.493, 6.819, 11.245], [1.227, 4.498, 5.35], [3.09, 10.296, 6.109], [4.634, 6.056, 7.195], [5.342, 10.201, 0.987], [10.035, 1.346, 2.24], [6.205, 5.358, 3.318], [4.067, 8.476, 2.528], [0.31, 10.622, 6.074], [3.75, 3.724, 0.32], [10.482, 8.335, 9.455], [1.181, 1.165, 3.833], [7.506, 4.47, 5.404], [6.146, 10.411, 5.887], [0.501, 3.616, 2.876], [7.856, 4.664, 9.413], [4.196, 0.473, 3.626], [2.165, 2.182, 10.246], [1.751, 9.437, 1.788], [8.162, 7.02, 6.799], [2.011, 1.555, 6.356], [0.068, 7.593, 0.766], [9.985, 5.571, 11.188], [6.495, 3.826, 11.305], [8.675, 6.802, 3.597], [2.758, 7.639, 0.167], [5.947, 7.644, 4.778], [5.145, 1.449, 0.808], [8.527, 2.744, 7.725], [0.241, 0.895, 0.176], [8.248, 4.592, 1.776], [6.598, 0.117, 8.369], [0.31, 2.807, 7.758], [7.842, 1.106, 0.781], [8.476, 9.212, 7.708], [7.482, 1.614, 5.447]], "Ta": [[2.95, 1.493, 4.623], [11.164, 0.798, 7.014], [9.667, 1.37, 0.27], [3.12, 5.708, 0.2], [9.803, 7.65, 7.735], [8.649, 3.085, 5.839], [11.177, 6.766, 10.417], [10.919, 2.223, 3.587], [8.179, 10.679, 8.859], [6.036, 0.607, 4.674], [6.524, 0.196, 1.716], [1.586, 9.184, 6.013], [0.498, 8.248, 2.547], [6.679, 8.593, 0.282], [2.291, 1.878, 8.329], [4.992, 6.892, 3.139], [4.449, 4.641, 8.267], [6.996, 8.394, 6.134], [3.505, 9.23, 0.873], [1.833, 4.986, 3.562], [8.03, 5.103, 3.593], [8.171, 5.081, 11.299]], "Te": [[5.258, 3.274, 1.337], [0.385, 4.618, 7.083], [3.928, 7.995, 8.444], [2.08, 1.208, 0.5], [7.37, 2.849, 9.205]]}}, "structure_relaxed_by_dft": {"cubic_cell_side_angstrom": 11.23, "positions_angstrom": {"Hf": [[8.099, 8.774, 3.107], [4.646, 10.789, 7.35]], "O": [[5.438, 8.655, 7.526], [2.462, 7.736, 7.121], [1.491, 5.808, 10.057], [9.225, 3.47, 3.921], [4.276, 5.354, 9.732], [4.539, 6.056, 1.326], [11.073, 7.846, 6.467], [9.934, 4.547, 6.28], [4.907, 8.307, 10.76], [7.79, 9.802, 1.295], [3.874, 1.106, 8.405], [6.524, 7.786, 2.154], [2.86, 3.745, 7.724], [10.302, 5.928, 8.509], [8.215, 9.061, 5.049], [0.572, 6.392, 3.289], [6.453, 1.648, 3.05], [3.352, 5.941, 3.802], [9.259, 0.163, 10.092], [9.463, 0.209, 7.548], [5.892, 3.293, 7.941], [2.823, 10.918, 11.194], [10.112, 9.035, 2.856], [9.225, 3.011, 10.838], [3.509, 9.704, 8.695], [2.022, 5.129, 1.545], [4.594, 1.254, 5.869], [6.733, 10.449, 3.409], [3.021, 3.112, 3.805], [10.295, 1.855, 5.449], [1.554, 8.558, 4.2], [7.439, 9.298, 10.015], [0.939, 0.502, 8.471], [7.42, 6.736, 11.146], [1.123, 4.325, 5.219], [3.089, 10.164, 6.05], [4.69, 6.058, 7.083], [5.277, 10.1, 0.975], [9.805, 1.238, 2.266], [6.106, 5.315, 3.317], [3.963, 8.412, 2.48], [0.316, 10.445, 6.027], [3.709, 3.668, 0.34], [10.373, 8.248, 9.296], [1.151, 1.092, 3.763], [7.411, 4.415, 5.389], [6.09, 10.312, 5.886], [0.474, 3.505, 2.698], [7.727, 4.627, 9.304], [4.179, 0.437, 3.576], [2.088, 2.288, 10.163], [1.698, 9.428, 1.741], [8.012, 6.876, 6.741], [1.949, 1.498, 6.299], [0.056, 7.55, 0.745], [9.924, 5.511, 11.104], [6.417, 3.753, 11.193], [8.595, 6.75, 3.55], [2.709, 7.595, 0.109], [5.809, 7.614, 4.75], [5.046, 1.455, 0.876], [8.571, 2.716, 7.734], [0.284, 0.983, 0.292], [8.127, 4.482, 1.777], [6.543, 0.139, 8.337], [0.319, 2.841, 7.703], [7.707, 1.115, 0.674], [8.387, 9.072, 7.616], [7.442, 1.587, 5.475]], "Ta": [[2.906, 1.438, 4.56], [11.092, 0.773, 6.938], [9.582, 1.35, 0.277], [3.102, 5.65, 0.122], [9.685, 7.497, 7.602], [8.604, 3.077, 5.848], [11.09, 6.71, 10.286], [10.772, 2.169, 3.527], [8.134, 10.554, 8.766], [6.0, 0.618, 4.672], [6.451, 0.22, 1.708], [1.595, 9.024, 5.944], [0.48, 8.201, 2.514], [6.604, 8.502, 0.279], [2.255, 1.922, 8.279], [4.904, 6.849, 3.112], [4.5, 4.583, 8.082], [6.893, 8.313, 6.116], [3.433, 9.196, 0.829], [1.746, 4.911, 3.451], [7.938, 5.054, 3.58], [8.111, 5.0, 11.185]], "Te": [[5.214, 3.279, 1.373], [0.422, 4.621, 6.982], [3.886, 7.884, 8.425], [2.118, 1.325, 0.548], [7.306, 2.789, 9.122]]}}, "run_times": ["melt and quench on the learned potential PET-MAD-S 1.6 (with VASP's single points, to correct its pressure), 6 runs (98 to 101 atoms): 4,058 to 4,763 s each on 4 vCPUs (Intel Xeon).", "r²SCAN+rVV10 relaxation in VASP, 6 runs (98 to 101 atoms): 464 to 2,000 s each on 16 vCPUs (AMD EPYC, Intel Xeon).", "r²SCAN response to a field in VASP, 4 runs (98 to 101 atoms): 1,971 to 2,709 s each on 16 vCPUs (AMD EPYC, Intel Xeon).", "r²SCAN+rVV10 force constants in VASP, 4 runs (98 to 101 atoms): 632 to 792 s each on 16 vCPUs (AMD EPYC, Intel Xeon).", "r²SCAN+rVV10 elastic constants in VASP, 6 runs (98 to 101 atoms): 850 to 2,066 s each on 16 vCPUs (AMD EPYC, Intel Xeon).", "HSE06 levels in VASP, 4 runs (98 to 101 atoms): 246 to 326 s each on 16 vCPUs (AMD EPYC, Intel Xeon).", "r²SCAN optical spectrum in VASP, 4 runs (98 to 101 atoms): 810 to 1,217 s each on 16 vCPUs (AMD EPYC)."]}